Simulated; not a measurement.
{"formula": "Y3Co7B2", "space_group": "R-3m", "property": "magnetic ground state among collinear orders", "method": {"name": "r²SCAN", "program": "dft", "known_error": "On metals of V to Ni other than oxides and halides in our tests, it told rightly whether a magnet has a net moment or is an antiferromagnet in 82 of 96, made strong magnets' net moments 14% too large on average, and gave moments to 13 of 22 that have no magnetic order. Its competing phases and elements may have used any of our builds. Put on one zero, their energies agreed within 0.13 meV per atom in nine of ten, but about one magnetic run in fifty ended in another state."}, "notes": ["The moments are spins alone, and a site's is that within a sphere whose radius is about 0.4 of its atom's shortest bond.", "A label such as Y2 counts that element's sites, in the structure's order.", "r²SCAN puts the magnetic metals Cr, Fe and Co too low in energy beside many of their compounds, so one that has been made can seem unstable, most of all where that element is among its competing phases.", "Plain r²SCAN's moments in the antiferromagnetic metals that we tested were about right where the measured ones are large, but 1 to 2 μB too high where those are about 2 μB or less. Plain r²SCAN also gives moments, small or large, to many metals that have no magnetic order."], "caution": "Some of these results are doubtful; see the notes after them.", "values": {"magnetic_order": "antiferromagnetic", "kind_of_order_is_decided_in_this_method": true, "net_moment_μB_per_formula_unit": 0.0, "site_moments_μB": {"Y2": [0.23, -0.23], "Co1": [1.67, -1.67], "Co2": [1.21, -1.21]}, "list_of_orders": [{"order": "the ground state's order (spins opposed in none of the Co2–Co2 pairs at 2.51 Å, none of the Co1–Co2 pairs at 2.52 Å, none of the Co2–Co2 pairs at 2.56 Å and all at 2.87 Å)", "energy_meV_per_magnetic_atom": -30}, {"order": "parallel spins (0.8 to 1.8 μB on only 6/7 of the Co)", "energy_meV_per_magnetic_atom": -0.9}, {"order": "parallel spins (0.8 to 1.8 μB on Co)", "energy_meV_per_magnetic_atom": 0}]}, "structure": {"cell": {"a": 5.076, "c": 21.321}, "sites": [["Y", "3a", 0, 0, 0], ["Y", "6c", 0, 0, 0.1451], ["Co", "3b", 0, 0, 0.5], ["Co", "18h", 0.1641, 0.8359, 0.4019], ["B", "6c", 0, 0, 0.33]], "relaxed_in": "r²SCAN", "starting_structure": "a calculated one from the Alexandria database"}, "ground_state": {"method": "r²SCAN", "program": "dft", "energy_above_hull_meV_per_atom": 76}, "notes_on_the_results": {"notes": ["By their coarse meshes of k-points, the list's energies can be several meV off.", "Spins are parallel out to 2.58 Å, and opposed in all of the Co2–Co2 pairs at 2.92 Å and in all at 3.87 Å. The spins form (001) layers 2.1 to 2.9 Å apart, three up and three down.", "This is the lowest state found from 19 collinear starts. The list's distances and energies, per Co, are from rougher runs with fewer k-points, on the structure to which parallel spins first relaxed. With the two compared states relaxed and with the full k-points, this state lies 30 meV per Co below parallel spins. The list leaves out further states, from +6.1 up.", "Parallel spins gain 8.4 meV per Co by a distortion that changes the crystal's symmetry, to which an opposed start led. No other order was obtained there."]}}